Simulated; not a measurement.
{"formula": "ScTiIr2", "space_group": "P4/mmm", "property": "optical response and colour of a metal", "method": {"name": "r²SCAN", "program": "dft", "known_error": "In our tests on 21 metals, its reflectance near 633 nm missed the measured one by 4 percentage points in the median, but by 19 to 28 in copper, TiN and AuAl₂, and in an earlier test by 38 in VN."}, "notes": ["The spectrum is that of independent particles, without local fields or spin–orbit coupling. The free electrons' damping isn't calculated, but taken as 0.1 eV. The transitions between bands are smeared by 0.1 eV, and their lifetimes, which would smooth peaks and dips, are left out.", "A reflectance is a flat surface's at normal incidence, and the colour is that of its mirror reflection in daylight. They and ε are means over polarisations. The film is free-standing and has that mean ε, and the sunlight is AM1.5G. The sphere is far smaller than the wavelength, and a value for a range is a mean over photon energy. The dip is the lowest clear local minimum from 390 to 750 nm, and its place is only rough.", "The lowest plasmon is taken as the first energy at which ε₁ rises through zero with an ε₂ under 2, or under 5 if that zero is sharp. The strongest peak of energy loss can lie far higher. Over 8 eV ε₁ often grazes zero, so the plasmon can be many eV wide, and another zero could have counted. Its energy hasn't been tested against measurement."], "caution": "The crystal's structure or ground state is in some doubt; see the notes after the results.", "structure": {"cell": {"a": 4.551, "c": 3.038}, "sites": [["Sc", "1a", 0, 0, 0], ["Ti", "1c", 0.5, 0.5, 0], ["Ir", "2e", 0, 0.5, 0.5]], "relaxed_in": "r²SCAN", "starting_structure": "a calculated one from the Alexandria database"}, "values": {"unscreened_plasma_energy_of_free_electrons_eV": 5.39, "least_unscreened_plasma_energy_over_polarisations_eV": 3.83, "polarisation_of_plasmon_and_onset": "across c", "lowest_plasmon_eV": 11.74, "interband_onset_eV": null, "reflectance_percent": {"450 nm": 47, "550 nm": 46, "633 nm": 50, "650 nm": 50}, "permittivity_at_633_nm": {"ε1": 2.0, "ε2": 18}, "dip_in_reflectance": {"wavelength_nm": 420, "reflectance_percent": 46}, "interband_ε2": {"0.5 eV": 45, "0.75 eV": 34, "1 eV": 27, "1.25 eV": 19, "1.5 eV": 19, "2 eV": 17, "3 eV": 16, "5 eV": 15}, "colour_CIELAB": {"L*": 74, "a*": 2, "b*": 0, "C*": 2}, "sunlight_absorbed_by_an_opaque_piece_percent": 43, "daylight_through_a_10_nm_film_percent": 26, "width_of_hyperbolic_range_eV": 0.0, "absorption_of_a_small_sphere_in_water_um2_per_um3": {"400 to 700 nm": 12, "700 to 1350 nm": 6.0}, "mean_interband_ε2_from_800_to_2500_nm": 27}, "ground_state": {"method": "r²SCAN", "program": "dft", "energy_above_hull_meV_per_atom": 74, "magnetic_order": "none"}, "notes_on_the_results": {"notes": ["The free electrons' plasma energy is 5.39 eV (6.0 across c and 3.8 along c). The plasmon is given for light polarised across c, where the crystal conducts best. That polarisation's ε₁ first rises through zero at 1.71 eV, but with an ε₂ of 15 that is too damped to count as a plasmon. The lowest zero that is sharp, or has little loss, is the plasmon at 11.74 eV.", "For light polarised across c, the ε₂ of the transitions between bands is already over 1 at 0.3 eV, the lowest energy that is looked at, so no onset is given. A clear window, in which it stays under 1 just above the plasmon, is looked for only where the plasmon lies under 5 eV.", "At 633 nm, depending on the polarisation, it reflects 47% across c and 54% along c, a contrast of 7 points.", "The absorption of a small sphere of it in water has no strong, clear peak between 0.5 and 5 eV, but rises to 36 μm² per μm³ by 5 eV. The sphere's plasmon needs ε₁ near −3.5 and a small ε₂.", "From 0.60 eV to 1.71 eV, ε₁ is negative for one polarisation and positive for another, and that is the widest of several such stretches. But to count as hyperbolic it has to be larger in size than ε₂ in both, and no such range is 0.05 eV wide. Within that stretch it comes nearest at 1.40 eV, where ε is −8.8 + 14i across c and 18 + 27i along c.", "The remaining notes are on the crystal's structure and ground state.", "Another structure of this formula, one from Alexandria in space group P4/mmm too but with its atoms arranged differently, lies 61 meV per atom below the crystal."]}, "run_times": {"this_property": ["r²SCAN single point with independent-particle optics (4 atoms, 896 k-points, 448-point k-mesh for the optics, 71 bands, k·p interpolation between the k-points): 47 s on 4 vCPUs (AMD EPYC)."]}}